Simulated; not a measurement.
{"formula": "Ca2TiRh5B2", "space_group": "P4/mbm", "property": "electric field gradients and quadrupole couplings", "method": {"name": "r²SCAN", "program": "dft", "known_error": "In our tests on 74 crystals, 83 quadrupole couplings of various elements lay typically 10% from the measured ones, and within 25% four times in five, though small ones can be far off."}, "notes": ["The gradients are for atoms at rest. Vzz is the tensor's principal value of largest size. A coupling is the size of eQVzz/h, for the isotope's tabulated quadrupole moment Q (Stone, IAEA, INDC(NDS)-0833, 2021). A site's number counts its element's sites in the structure's order."], "caution": "Some of these results are doubtful; see the notes after them.", "structure": {"cell": {"a": 9.693, "c": 2.995}, "sites": [["Ca", "4g", 0.1765, 0.6765, 0], ["Ti", "2a", 0, 0, 0], ["Rh", "2c", 0, 0.5, 0.5], ["Rh", "8j", 0.0691, 0.2202, 0.5], ["B", "4g", 0.378, 0.878, 0]], "relaxed_in": "r²SCAN", "starting_structure": "a calculated one from the Alexandria database"}, "values": {"sites": {"Ca": {"Vzz_1e21_V_per_m2": 4.97, "asymmetry": 0.23, "isotope": "43Ca", "quadrupole_coupling_size_MHz": 4.91, "highest_NQR_line_MHz": 1.05}, "Ti": {"Vzz_1e21_V_per_m2": -1.74, "asymmetry": 0.0, "isotope": "49Ti", "quadrupole_coupling_size_MHz": 10.4, "highest_NQR_line_MHz": 2.23}, "Rh1": {"Vzz_1e21_V_per_m2": -7.25, "asymmetry": 0.01}, "Rh2": {"Vzz_1e21_V_per_m2": -1.26, "asymmetry": 0.31}, "B": {"Vzz_1e21_V_per_m2": 0.06, "asymmetry": 0.6, "Vzz_axis": "at right angles to c", "isotope": "11B", "quadrupole_coupling_size_MHz": 0.062, "highest_NQR_line_MHz": 0.033}}}, "ground_state": {"method": "r²SCAN", "program": "dft", "energy_above_hull_meV_per_atom": 18, "magnetic_order": "none"}, "notes_on_the_results": {"notes": ["At B, a coarser mesh of k-points changes the gradient by 13%.", "By Löwdin's projections, B's p orbital along the axis of Vzz holds 0.84 electrons, and the two across it 0.83 each on average. These counts move charge from anions to cations, so they compare only between sites with like neighbours, and to about 0.03 electron. In our tests an imbalance of under 0.2 electron followed the gradient poorly.", "At Ca, Ti, Rh1 and Rh2, a coarser mesh of k-points may change the gradient by up to a quarter, or by 0.04 × 10²¹ V/m² where it is small."]}, "run_times": {"this_property": ["r²SCAN single point with electric field gradients, 2 runs (20 atoms): 18 s (324 k-points) and 29 s (650 k-points) on 16 vCPUs (Intel Xeon).", "r²SCAN single point (20 atoms, 324 k-points): 34 s on 16 vCPUs (Intel Xeon).", "Together these used 22 vCPU-minutes."]}}